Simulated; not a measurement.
{"formula": "CaLa3Au2", "space_group": "Pmc2_1", "property": "surface energy and work function", "of": {"face": "(0 1 1)", "terminations": ["La, with La at 0.77 Å, Au at 1.29 Å and La at 1.81 Å beneath it as cut", "Au, with La at 0.43 Å beneath it as cut"]}, "method": {"name": "r²SCAN on a slab", "program": "dft", "known_error": "In our r²SCAN tests, work functions were 0.2 eV too low on average and up to 0.7 (37 faces of 16 crystals), and five elements' mean surface energies within 21% of measurement; compounds' are untested."}, "notes": ["The surface stress is rough: in our test on one face of a metal, it went from 0.8 to 1.9 N/m with the mesh and the thickness.", "The cut breaks 12.9 La–Au (3.04 to 3.92 Å), 8.1 La–La (3.53 to 3.81 Å), 3.2 Ca–Au (3.80 Å) and 3.2 Ca–La (3.73 Å) bonds per nm², for the two new faces together.", "The slab's two sides differ, so its energy and stress are their means, and any pair of numbers is in the order of the terminations.", "The slab is bare and stoichiometric. A learned potential (PET-OMat) chose its cut and starting positions, from which r²SCAN relaxed it, with its middle held. A reconstruction may have been missed, and no other thickness was tried.", "The values leave out spin–orbit coupling."], "caution": "Some of these results are doubtful; see the notes after them.", "values": {"mean_surface_energy_J_per_m2": 0.89, "work_function_eV": [2.67, 2.89], "mean_tensile_surface_stress_averaged_over_directions_N_per_m": 1.3, "outer_atoms_move_out_from_slab_middle_A": [{"La": -0.08}, {"Au": -0.81}]}, "structure": {"cell": {"a": 5.152, "b": 9.356, "c": 7.543}, "sites": [["Ca", "2a", 0, 0.075, 0], ["La", "2a", 0, 0.3388, 0.3565], ["La", "2b", 0.5, 0.1656, 0.66], ["La", "2b", 0.5, 0.4145, 0.0126], ["Au", "2a", 0, 0.3422, 0.7626], ["Au", "2b", 0.5, 0.1508, 0.2571]], "relaxed_in": "r²SCAN", "starting_structure": "a calculated one from the Alexandria database", "slab": {"atoms": 24, "thickness_A": 11.7, "surface_cell": {"a": 5.15, "b": 12.02, "gamma": 90.0}}}, "ground_state": {"method": "r²SCAN", "program": "dft", "energy_above_hull_meV_per_atom": 12, "magnetic_order": "none"}, "notes_on_the_results": {"notes": ["Relaxing forms new La–Au bonds of 3.24 Å in place of severed ones.", "It moves Au atoms by up to 1.3 Å, so the values are of a face that has rearranged, and may no longer end as it was cut.", "Another cut of this face gives 0.88 J/m², as the mean of its two sides."]}, "run_times": {"this_property": ["The learned potential PET-OMat, first guess at the structure, which DFT may not use (12 atoms): 9 s on 4 vCPUs (AMD EPYC).", "The learned potential PET-OMat, screening and relaxations of candidate slabs, 3 runs (at most 112 atoms): from 51 s (1 face) to 4.6 min (13 faces) on 16 vCPUs (AMD EPYC), summing to 6.6 min.", "r²SCAN relaxation in a fixed cell, 5 runs (24 atoms, cell with vacuum): from 42 s (21 k-points, 6 steps) to 2.9 min (21 k-points, 5 steps) on 16 vCPUs, summing to 7.6 min.", "r²SCAN single point, 8 runs: from 37 s (12 atoms, 660 k-points) to 97 s (24 atoms, 55 k-points, cell with vacuum) on 16 vCPUs, summing to 8.2 min.", "Together these used 6.0 vCPU-hours.", "These runs were for 5 cuts of its faces together."]}}